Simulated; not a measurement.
{"formula": "Sc2CrAlC", "space_group": "P4/mmm", "property": "magnetocrystalline anisotropy and orbital moments", "method": {"name": "r²SCAN with spin–orbit coupling, in the projected form, by second variation, summed by tetrahedra", "program": "dft", "known_error": "On 20 ferromagnetic metals in our tests, given their measured structures and orders, it had the measured easy direction for 16 and the anisotropy constant within a factor of two for 10, but another order can reverse its sign. r²SCAN has no unique form for spins that can tilt. On 60 random magnets with small cells, in the DFT code but with smearing, older PAW data and coarser k-meshes, the spin–orbit part in its multicollinear form, which we trust less, differed from the projected form's by a median of 21%, and had the other sign for 6. In the projected form, second variation came within 10% of self-consistent runs for 56 of the 58 of those that had both."}, "notes": ["The anisotropy is for 0 K, and includes the dipolar energy. We haven't tested the orbital moments against measurements.", "The remaining notes are on the crystal's structure and ground state.", "r²SCAN puts the magnetic metals Cr, Fe and Co too low in energy beside many of their compounds, so one that has been made can seem unstable, most of all where that element is among its competing phases.", "r²SCAN can give a metal moments that are too large, or that the real one lacks, and can choose the wrong order."], "structure": {"cell": {"a": 4.504, "c": 3.975}, "sites": [["Sc", "2e", 0, 0.5, 0.5], ["Cr", "1a", 0, 0, 0], ["Al", "1c", 0.5, 0.5, 0], ["C", "1b", 0, 0, 0.5]], "relaxed_in": "r²SCAN", "starting_structure": "a calculated one from the Alexandria database"}, "values": {"anisotropy_constant_MJ_per_m3": -0.22, "anisotropy_energy_meV_per_magnetic_atom": -0.11, "easy_plane_at_right_angles_to": "c", "direction_is_clear_of_the_k_point_error": true, "orbital_moments_μB": {"spins along c": {"Cr": -0.017}, "spins along a": {"Cr": -0.015}}}, "ground_state": {"method": "r²SCAN", "program": "dft", "energy_above_hull_meV_per_atom": 72, "magnetic_order": "antiferromagnetic"}, "notes_on_the_results": {"notes": ["In the calculated order, spins are opposed in all of the Cr–Cr pairs at 3.97 Å and in all at 4.50 Å. The real crystal's pattern can be another.", "Spin–orbit coupling is added to the collinear state by second variation. In r²SCAN the spin moments within atomic spheres are Cr ±2.20 μB.", "The spins lie in the plane at right angles to c. Along c they cost 0.109 meV per magnetic atom more, so K = −0.216 MJ/m³, to within about 0.002 from the k-points and how they are summed.", "In meV per magnetic atom, the energy along a less that along c is made of −0.107 from spin–orbit coupling in second variation with smearing, +0.001 from removing the smearing and −0.002 from the dipolar fields between the atoms (without a sample's shape). Half the change in each element's spin–orbit energy is Sc +0.009, Cr −0.120, Al −0.002, C +0.005. That splits what two elements cause together equally between them, and would add up to the first part if second order were exact.", "Orbital moments are means over a site's atoms, projected on orthogonalised (Löwdin) atomic orbitals, in second variation, and positive where parallel to the atom's spin.", "The dipolar part is summed over the spin density of the run without spin–orbit coupling. It leaves out each atom's field on itself, taking an atom to be all the points that lie nearest to it. With touching spheres as the atoms, it would be −0.026 meV per magnetic atom, in place of −0.002.", "In its projected form, r²SCAN sees the spin density only along the direction that is being tested, so a tilt of the spins away from that direction has no exchange field.", "The finest k-mesh has 1,728 points. The directions' energies are summed on it by tetrahedra, which have no smearing but converge more slowly with the k-mesh. The density, the spin and orbital moments and the elements' shares have a Gaussian smearing of 0.1 eV. The PAW data and the cutoff, of 528 eV, are the defaults of the DFT code."]}, "run_times": {"this_property": ["r²SCAN single point (10 atoms, 6×6×6 k-mesh, spin-polarised): 43 s on 4 vCPUs (Intel Xeon).", "NumPy and SciPy, dipolar sum over the spin density: 16 s on 4 vCPUs (Intel Xeon).", "r²SCAN single point with force-theorem magnetic anisotropy, continued from the converged state (10 atoms, 6×6×6 k-mesh, 12×12×12 k-mesh for the non-self-consistent bands, spin-polarised): 4.6 min on 4 vCPUs (Intel Xeon).", "Together these used 22 vCPU-minutes."]}}